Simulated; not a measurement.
{"formula": "Sc3BSe6", "space_group": "Cmc2_1", "property": "band gap", "method": {"name": "HSE06, without phonons or spin–orbit coupling, but for the values that name the coupling", "program": "dft", "known_error": "In our tests on 150 semiconductors to which it gave 1 to 4 eV, HSE06 missed the measured gap by 0.3 eV on average, and was up to about 1 eV too narrow in ionic ones."}, "notes": ["In our tests on 16 gaps under 4 eV, HSE06 with the coupling was 0.2 eV narrower than measured on average, and it can be 1 eV narrower in an ionic crystal.", "Coordinates of k are in the reciprocal axes of the conventional cell."], "structure": {"cell": {"a": 10.582, "b": 13.106, "c": 6.249}, "sites": [["Sc", "4a", 0, 0.0942, 0], ["Sc", "8b", 0.1818, 0.4011, 0.1162], ["B", "4a", 0, 0.3003, 0.6602], ["Se", "4a", 0, 0.2899, 0.3312], ["Se", "4a", 0, 0.4479, 0.7885], ["Se", "8b", 0.1554, 0.2353, 0.8133], ["Se", "8b", 0.1643, 0.0381, 0.306]], "relaxed_in": "r²SCAN", "starting_structure": "a calculated one from the Alexandria database"}, "values": {"band_gap_eV": 1.91, "gap_type": "direct", "valence_top_at": "zone-boundary point k = (0, 1, 0)", "conduction_bottom_at": "zone-boundary point k = (0, 1, 0)", "least_direct_gap_eV": 1.91, "band_gap_with_spin_orbit_eV": 1.85}, "ground_state": {"method": "r²SCAN", "program": "dft", "energy_above_hull_meV_per_atom": 122, "band_gap_eV": 1.34, "magnetic_order": "none"}, "notes_on_the_results": {"notes": ["The valence bands are as high at a point near k = (0, 0.67, 0), to within 0.01 eV.", "The gap with spin–orbit coupling is HSE06's, less the 0.06 eV that the coupling takes from the gap in r²SCAN on this structure."]}, "run_times": {"this_property": ["HSE06 single point with band energies (20 atoms, 54 k-points, bands at 8 k-points): 52 s on 32 vCPUs (AMD EPYC).", "r²SCAN+SOC single point with band energies (20 atoms, 24 k-points, with a search for the band edges over many further k-points): 2.5 min on 16 vCPUs (AMD EPYC).", "Together these used 68 vCPU-minutes.", "Of these, the runs added for a study of the band edges with spin–orbit coupling (methods run: r²SCAN+SOC) used 40 vCPU-minutes.", "A calculation may also rest on runs that weren't added for it."]}}